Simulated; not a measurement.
{"material": "amorphous Si₆₀B₃₂Zr₈ oxide", "nominal_atomic_percent": {"B": 11.27, "O": 64.79, "Si": 21.13, "Zr": 2.82}, "how_its_cells_were_made": "The learned potential PET-MAD-S 1.6 cooled 6 melts of about 100 atoms (starting temperature 4300 to 4500 K) at 120 K/ps, with its pressure corrected to DFT's, to 45% of their starting temperature, and then to 300 K in a few ps. VASP, in r²SCAN+rVV10 without spin, then relaxed each glass's atoms and volume at 0 K. Springs kept the hot anions from pairing. So fast a quench leaves more disorder than a real glass has, and the composition may really crystallise or unmix.", "cell": "Number 6 of 6. One cell's values scatter about the glass's.", "atoms_in_the_cell": {"B": 12, "O": 66, "Si": 21, "Zr": 3}, "structure": {"method": "A learned potential's quench, last relaxed in r²SCAN+rVV10 by our DFT code.", "cubic_cell_side_angstrom": 11.174, "positions_angstrom": {"B": [[1.87, 8.83, 1.63], [3.6, 5.67, 7.41], [9.59, 6.32, 2.08], [4.63, 11.14, 9.56], [9.75, 9.83, 0.77], [3.51, 5.14, 9.82], [0.25, 9.14, 7.82], [3.04, 9.49, 8.73], [8.04, 3.65, 8.85], [4.32, 6.92, 2.86], [10.89, 8.28, 2.31], [9.72, 5.99, 6.07]], "O": [[0.35, 1.02, 2.78], [2.49, 8.43, 0.51], [7.22, 9.01, 7.17], [4.37, 8.04, 5.64], [9.95, 10.97, 11.08], [2.09, 1.55, 9.04], [4.69, 1.16, 10.24], [1.93, 10.12, 2.02], [6.42, 6.46, 11.01], [2.73, 8.24, 9.12], [11.07, 5.89, 6.08], [5.63, 1.4, 2.8], [8.53, 9.3, 0.42], [8.13, 3.16, 1.31], [10.39, 5.86, 1.08], [7.52, 3.65, 3.74], [4.37, 5.53, 6.28], [0.49, 9.88, 8.96], [9.01, 6.67, 10.22], [9.08, 7.03, 6.71], [7.48, 4.5, 9.75], [3.84, 2.9, 1.64], [0.41, 7.46, 10.51], [1.84, 1.16, 0.56], [6.1, 4.64, 1.74], [7.1, 6.79, 8.47], [1.01, 7.96, 2.32], [3.48, 10.41, 9.65], [1.47, 0.56, 6.25], [10.02, 2.88, 4.04], [2.77, 9.94, 4.83], [10.62, 0.91, 7.85], [2.24, 5.88, 7.3], [9.9, 7.46, 2.77], [1.77, 7.55, 5.31], [4.18, 5.51, 8.62], [10.29, 0.52, 5.13], [5.07, 6.28, 3.82], [4.45, 4.62, 10.85], [0.67, 3.5, 7.89], [4.42, 6.6, 1.54], [10.95, 9.74, 6.68], [9.27, 3.92, 8.3], [2.96, 0.98, 3.05], [10.66, 2.4, 10.03], [6.67, 6.79, 5.85], [10.57, 9.5, 1.74], [7.15, 0.42, 6.91], [2.95, 9.83, 7.4], [8.21, 10.44, 9.08], [4.05, 0.72, 6.08], [8.27, 2.55, 5.97], [3.12, 3.02, 6.95], [5.65, 10.59, 8.82], [2.77, 3.81, 9.51], [3.44, 7.92, 3.23], [0.54, 7.81, 7.73], [8.43, 5.7, 2.4], [9.01, 5.03, 5.4], [11.06, 5.0, 9.86], [2.6, 6.03, 10.42], [4.07, 2.84, 4.43], [7.31, 0.48, 0.17], [7.35, 2.54, 8.47], [5.71, 2.65, 6.48], [8.9, 0.74, 2.93]], "Si": [[3.05, 8.36, 4.76], [7.12, 2.03, 6.95], [10.22, 1.28, 3.71], [7.01, 10.39, 7.97], [5.15, 6.63, 5.41], [8.32, 10.65, 10.64], [1.12, 6.81, 6.6], [8.76, 3.56, 4.82], [1.74, 0.53, 2.09], [7.52, 6.12, 9.87], [10.69, 3.67, 9.04], [5.33, 5.57, 0.68], [7.54, 7.42, 7.06], [4.22, 2.34, 5.96], [10.51, 6.25, 10.68], [11.07, 0.18, 6.49], [2.82, 10.86, 6.16], [4.16, 2.06, 2.99], [2.14, 2.97, 8.22], [2.05, 7.52, 10.41], [7.58, 4.35, 2.26]], "Zr": [[7.39, 1.45, 1.91], [3.35, 2.39, 10.97], [0.33, 0.63, 9.63]]}}, "density": {"method": "The volume that VASP's r²SCAN+rVV10 gave after the learned potential's quench.", "known_error": "It was 4% from the measured density (root mean square) in 45 oxide glasses and dense films.", "g_per_cm3": 2.44}, "thermal_conductivity": {"method": "Calculated by the harmonic theory of Allen and Feldman, in r²SCAN+rVV10 without spin, by our plane-wave PAW DFT code. That relaxed the cell's atoms again at its volume, to 0.003 eV/Å, and found its force constants by perturbation theory, at 500 eV and Γ. They were interpolated to 4×4×4 wavevectors, with the long-ranged forces of the Born charges. A mode's diffusivity sums its couplings to the others by the heat flux, and we gave that sum's delta function a Gaussian's standard deviation of 1.6 meV, which is four spacings of the lower half of the modes. The modes have Bose–Einstein statistics, and the structure is frozen at every temperature. Anharmonicity, the long free paths of sound waves, any electrons' heat and a film's interfaces are left out.", "known_error": "It usually reads low, and it failed its check on films. For about 55 bulk oxide glasses at room temperature, it gave a median 0.8 of the measured value, and 0.65 to 1.1 for eight in ten. About a quarter of those were measured as diffusivities, which we multiplied by our own heat capacities. For 19 oxide and nitride films the median was 0.8 too, but that range was 0.5 to 1.6, and it predicted the changes between one laboratory's films no better than assuming none. In–Zn and In–Ga–Zn oxides read 0.45 to 0.75, and no oxide of Hf or Zr could be checked. Other temperatures are nearly unchecked, and the cold values can be much lower still, as Si₃N₄'s was at 100 K.", "at_300_k_w_per_m_k": 0.703, "along_x_y_and_z_at_300_k_w_per_m_k": [0.755, 0.674, 0.681], "by_temperature_w_per_m_k": {"100 K": 0.354, "150 K": 0.483, "200 K": 0.577, "250 K": 0.648, "300 K": 0.703, "400 K": 0.783, "500 K": 0.836, "600 K": 0.872}}, "dielectric_response": {"method": "Perturbation theory in r²SCAN+rVV10 by our DFT code, on a shifted 2×2×2 mesh, with the ions' part from the harmonic modes at Γ. One soft mode can dominate that part in a cell.", "known_error": "These weren't themselves checked against measurements. In 356 oxide cells both constants were a median 2% above those of a method in VASP, whose static constant erred by about 25% against measured oxides. That one was 1.6 to 1.8 times too high for five of nine films with much La or Zr, and only 0.4 to 0.6 of the four highest measured constants, those of Nb₂O₅, SrTa₂O₆, LaLuO₃ and a bismuth borate.", "electronic_dielectric_constant": 2.35, "static_dielectric_constant": 4.51, "mean_born_charges_e": {"B": 2.3, "O": -1.66, "Si": 3.32, "Zr": 4.07}}, "run_times": ["r²SCAN+rVV10 relaxation, perturbation theory with a field and Allen–Feldman sums in our DFT code (102 atoms): 459 s on 16 vCPUs (AMD EPYC)."]}